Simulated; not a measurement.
{"formula": "MgGa2Te2Se2", "space_group": "P1", "property": "spin–orbit splittings at the band edges", "method": {"name": "r²SCAN with spin–orbit coupling", "program": "dft", "known_error": "In our tests on 11 semiconductors with no atom heavier than tellurium, r²SCAN's split-off energies were typically 5% under the measured ones (in Carrier and Wei, arXiv:cond-mat/0403409), while its gaps are usually too narrow, and its spin splittings have had only one test against measurement (Sakano et al., arXiv:1205.3005)."}, "notes": ["The bands, and so the gap, were made self-consistent with spin–orbit coupling, with no atom moved.", "Coordinates of k are in the reciprocal axes of the conventional cell.", "The remaining notes are on the crystal's structure and ground state.", "The gap in r²SCAN+rVV10 is typically 20 to 30% too narrow, by our tests.", "With spin–orbit coupling a gap in r²SCAN+rVV10 is usually too narrow, so it needn't be nearer the real one than the gap without."], "structure": {"cell": {"a": 5.917, "b": 5.981, "c": 6.946, "alpha": 114.32, "beta": 114.44, "gamma": 90.2}, "sites": [["Mg", "1a", 0, 0, 0], ["Ga", "1a", 0.2718, 0.7746, 0.497], ["Ga", "1a", 0.4998, 0.5415, 0.995], ["Te", "1a", 0.1136, 0.16, 0.7195], ["Te", "1a", 0.8678, 0.4167, 0.2758], ["Se", "1a", 0.4026, 0.8986, 0.2599], ["Se", "1a", 0.613, 0.6293, 0.7308]], "relaxed_in": "r²SCAN+rVV10", "starting_structure": "a calculated one from the Open Quantum Materials Database"}, "values": {"r²SCAN_gap_without_the_coupling_eV": 2.12, "r²SCAN_gap_with_the_coupling_eV": 1.99, "valence_top_at": "near k = (0.02, 0, 0)", "conduction_bottom_at": "near k = (0, 0, 0.01)", "valence_spin_splitting_meV": 10, "valence_spin_splitting_coefficient_α_eV_Å": 0.24, "conduction_spin_splitting_meV": 6, "conduction_spin_splitting_coefficient_α_eV_Å": 0.28}, "ground_state": {"method": "r²SCAN+rVV10", "program": "dft", "energy_above_hull_meV_per_atom": 37, "magnetic_order": "none"}, "notes_on_the_results": {"notes": ["Without the coupling, neither edge is a threefold level that lies clear of the other bands, so no split-off energy is given.", "Spins at the valence edge: the band's two branches lie 10 meV apart. The edge lies 0.025 Å⁻¹ from Γ, where time reversal makes them meet, and under 1 meV higher than the band there. Near Γ they part by 2αk, with a linear coefficient α of 0.24 eV Å roughly along [2 0 1], 0.08 roughly along [1 3 0], and next to nothing at right angles to both. The spins mix Rashba's pattern with Dresselhaus's. Their component along any one axis makes up at most 87% of their squared length, with each direction of k weighted by its splitting squared. Rashba's pattern makes up 39% of the spins' squared length, with the same weights.", "Spins at the conduction edge: the band's two branches lie 6.2 meV apart. The edge lies 0.012 Å⁻¹ from Γ, where time reversal makes them meet, and 1.1 meV lower than the band there. Near Γ they part by 2αk, with a linear coefficient α of 0.28 eV Å roughly along [1 0 2], 0.22 roughly along [1 −2 −1], and next to nothing at right angles to both. The spins circle round the point at right angles to k, in Rashba's pattern. Their component along any one axis makes up at most 61% of their squared length, with each direction of k weighted by its splitting squared. Rashba's pattern makes up 93% of the spins' squared length, with the same weights."]}, "run_times": {"this_property": ["r²SCAN single point (7 atoms, 4×4×4 k-mesh): 8 s on 4 vCPUs (AMD EPYC).", "r²SCAN single point (7 atoms, 240 k-points): 11 s on 16 vCPUs (AMD EPYC).", "r²SCAN single point with band energies (7 atoms, 4×4×4 k-mesh, bands at 196 k-points): 12 s on 16 vCPUs (Intel Xeon).", "r²SCAN single point with band energies, 4 runs (7 atoms, 4×4×4 k-mesh): from 11 s to 15 s (both of those: bands at 30 k-points) on 4 vCPUs (AMD EPYC), summing to 51 s.", "r²SCAN+SOC single point with band energies (7 atoms, 4×4×4 k-mesh, with a search for the band edges over many further k-points): 35 s on 16 vCPUs (AMD EPYC).", "Together these used 19 vCPU-minutes."]}}